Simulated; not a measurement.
{"formula": "Cs3TlCu2Br8", "space_group": "P-3m1", "property": "band gap", "method": {"name": "HSE06, without phonons or spin–orbit coupling, but for the values that name the coupling", "program": "dft", "known_error": "In our tests on 80 compounds of Cu or Ag, HSE06 missed the measured gap by 0.35 eV on average, and was usually too narrow."}, "notes": ["The change that spin–orbit coupling makes to the gap is from HSE06 made self-consistent with it.", "In our tests on five halides of Tl or Pb, HSE06's gap with the coupling was 0.4 to 1.0 eV narrower than the measured one.", "The remaining notes are on the crystal's structure and ground state.", "r²SCAN binds monovalent Cu in halides too weakly against divalent Cu and the metal, by 0.3 to 0.5 eV for each Cu atom in our tests against measurement. So it makes the real CuCl, CuBr and CuI unstable, and halides with less Cu too stable.", "The ground state's two gaps alone don't show whether spin–orbit coupling has inverted the bands."], "caution": "Some of these results are doubtful; see the notes after them.", "values": {"band_gap_eV": 0.45, "gap_type": "indirect", "valence_top_at": "A", "conduction_bottom_at": "Γ", "least_direct_gap_eV": 0.5, "least_direct_gap_at": "A", "band_gap_with_spin_orbit_eV": 0.36, "least_direct_gap_with_spin_orbit_eV": 0.42}, "structure": {"cell": {"a": 7.617, "c": 9.877}, "sites": [["Cs", "1a", 0, 0, 0], ["Cs", "2d", "1/3", "2/3", 0.3729], ["Tl", "1b", 0, 0, 0.5], ["Cu", "2d", "1/3", "2/3", 0.7953], ["Br", "2d", "1/3", "2/3", 0.0269], ["Br", "6i", 0.1693, 0.8307, 0.6828]], "relaxed_in": "r²SCAN+rVV10", "starting_structure": "a calculated one from the Alexandria database"}, "ground_state": {"method": "r²SCAN+rVV10", "program": "dft", "energy_above_hull_meV_per_atom": 41, "band_gap_eV": 0.15, "band_gap_with_spin_orbit_eV": 0.09, "magnetic_order": "none"}, "notes_on_the_results": {"notes": ["In so narrow a gap the coupling may have inverted the bands, which this calculation doesn't check."]}, "run_times": {"this_property": ["HSE06 single point with band energies, 4 runs (14 atoms): from 25 s (9 k-points, bands at 3 k-points) to 90 s (36 k-points, bands at 3 k-points) on 16 vCPUs (Intel Xeon), summing to 3.1 min.", "HSE06 single point, 2 runs (14 atoms): 12 s (9 k-points) and 17 s (36 k-points) on 16 vCPUs (Intel Xeon).", "HSE06+SOC single point with band energies, 2 runs (14 atoms, 36 k-points): 2.9 min (bands at 1 k-point) and 7.0 min (bands at 3 k-points) on 32 vCPUs (Intel Xeon).", "Together these used 6.2 vCPU-hours."]}}